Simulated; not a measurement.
{"formula": "Ta4W3", "space_group": "R-3m", "property": "optical response and colour of a metal", "method": {"name": "r²SCAN", "program": "dft", "known_error": "In our tests on 21 metals, its reflectance near 633 nm missed the measured one by 4 percentage points in the median, but by 19 to 28 in copper, TiN and AuAl₂, and in an earlier test by 38 in VN."}, "notes": ["The spectrum is that of independent particles, without local fields or spin–orbit coupling. The free electrons' damping isn't calculated, but taken as 0.1 eV. The transitions between bands are smeared by 0.1 eV, and their lifetimes, which would smooth peaks and dips, are left out.", "A reflectance is a flat surface's at normal incidence, and the colour is that of its mirror reflection in daylight. They and ε are means over polarisations. The film is free-standing and has that mean ε, and the sunlight is AM1.5G. The sphere is far smaller than the wavelength, and a value for a range is a mean over photon energy.", "The lowest plasmon is taken as the first energy at which ε₁ rises through zero with an ε₂ under 2, or under 5 if that zero is sharp. The strongest peak of energy loss can lie far higher. Over 8 eV ε₁ often grazes zero, so the plasmon can be many eV wide, and another zero could have counted. Its energy hasn't been tested against measurement."], "caution": "The crystal's structure or ground state is in some doubt; see the notes after the results.", "values": {"unscreened_plasma_energy_of_free_electrons_eV": 7.3, "least_unscreened_plasma_energy_over_polarisations_eV": 7.18, "polarisation_of_plasmon_and_onset": "none, as they are those of the mean ε", "lowest_plasmon_eV": 23.84, "interband_onset_eV": null, "reflectance_percent": {"450 nm": 51, "550 nm": 54, "633 nm": 55, "650 nm": 55}, "permittivity_at_633_nm": {"ε1": 0.09, "ε2": 22}, "interband_ε2": {"0.5 eV": 41, "0.75 eV": 16, "1 eV": 14, "1.25 eV": 14, "1.5 eV": 17, "2 eV": 21, "3 eV": 18, "5 eV": 15}, "colour_CIELAB": {"L*": 78, "a*": 0, "b*": 3, "C*": 3}, "sunlight_absorbed_by_an_opaque_piece_percent": 35, "daylight_through_a_10_nm_film_percent": 21, "width_of_hyperbolic_range_eV": 0.0, "absorption_of_a_small_sphere_in_water_um2_per_um3": {"400 to 700 nm": 13, "700 to 1350 nm": 5.6}, "mean_interband_ε2_from_800_to_2500_nm": 17}, "structure": {"cell": {"a": 4.57, "c": 19.647}, "sites": [["Ta", "6c", 0, 0, 0.2859], ["Ta", "6c", 0, 0, 0.4298], ["W", "3a", 0, 0, 0], ["W", "6c", 0, 0, 0.1426]], "relaxed_in": "r²SCAN", "starting_structure": "a calculated one from the Alexandria database"}, "ground_state": {"method": "r²SCAN", "program": "dft", "energy_above_hull_meV_per_atom": 35, "magnetic_order": "none"}, "notes_on_the_results": {"notes": ["The free electrons' plasma energy is 7.30 eV (7.4 across c and 7.2 along c). The mean ε₁ first rises through zero at 1.92 eV, but with an ε₂ of 22 that is too damped to count as a plasmon. The lowest zero that is sharp, or has little loss, is the plasmon at 23.84 eV.", "Up to 8 eV, the mean ε₂ of the transitions between bands has local peaks of 21 at 2.0 eV and 21 at 5.7 eV. It is already over 1 at 0.3 eV, the lowest energy that is looked at, so no onset is given. A clear window, in which it stays under 1 just above the plasmon, is looked for only where the plasmon lies under 5 eV.", "Between 0.5 and 5 eV, a small sphere of it in water absorbs with its most prominent peak at 4.37 eV, where its cross-section for each volume is 36 μm² per μm³ and ε is −0.07 + 11i for the polarisation that absorbs most. The sphere's plasmon needs ε₁ near −3.5 and a small ε₂.", "From 2.04 eV to 2.30 eV, ε₁ is negative for one polarisation and positive for another, and that is the widest of several such stretches. But to count as hyperbolic it has to be larger in size than ε₂ in both, and no such range is 0.05 eV wide. Within that stretch it comes nearest at 2.20 eV, where ε is −0.75 + 21i across c and 0.28 + 21i along c.", "The remaining notes are on the crystal's structure and ground state.", "Another structure of this formula, one from Alexandria in space group Cm, lies 20 meV per atom below the crystal."]}, "run_times": {"this_property": ["r²SCAN single point with independent-particle optics (7 atoms, 500 k-points, 120 bands, k·p interpolation between the k-points): 51 s on 4 vCPUs (AMD EPYC)."]}}